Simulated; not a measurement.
{"formula": "LuPd", "space_group": "Pm-3m", "property": "relaxed structure and ground state", "method": {"name": "PBEsol", "program": "dft", "in_general": "The crystal is relaxed with density functional theory in a plane-wave PAW code, using PBEsol, a GGA functional, with spin. DFT starts from a learned potential's guess (PET-MAD or PET-OMat) where that lies near the starting structure, and from the starting structure too where the guess goes far. A few collinear magnetic orders are tried wherever a moment survives, and the relaxation keeps the starting symmetry unless such an order lowers it. All this is at 0 K, for perfectly ordered crystals, without zero-point energy, spin–orbit coupling, a Hubbard U or long-range dispersion forces."}, "values": {"volume_Å3_per_atom": 19.46, "density_g_per_cm3": 12.01, "formation_energy_eV_per_atom": -0.908, "band_gap_eV": 0.0, "magnetic_order": "none"}, "structure": {"cell": {"a": 3.389}, "sites": [["Lu", "1a", 0, 0, 0], ["Pd", "1b", 0.5, 0.5, 0.5]], "relaxed_in": "PBEsol", "starting_structure": "a measured one from the Crystallography Open Database", "before_relaxation": {"space_group": "Pm-3m", "cell": {"a": 3.422}, "sites": [["Lu", "1a", 0, 0, 0], ["Pd", "1b", 0.5, 0.5, 0.5]]}}, "measured": ["Measured at an unlisted temperature: a = 3.422 Å (Walter and Wohlleben, Physical Review B 35, 3576, 1987; COD 1523057). The relaxed volume is 2.9% smaller."], "notes_on_the_results": {"notes": ["Relaxed LuPd: space group Pm-3m, 2 atoms in the primitive cell, 19.46 Å³ per atom, 12.01 g/cm³", "Neighbours: Lu has 8 Pd at 2.93 Å and 6 Lu at 3.39 Å. Pd has 8 Lu at 2.93 Å and 6 Pd at 3.39 Å.", "Formation energy: −0.908 eV per atom, from hcp Lu (space group P6_3/mmc) and fcc Pd (space group Fm-3m).", "Magnetism: no moments. No lower state came from starting with parallel spins.", "Band gap (PBEsol): none, so it is a metal. The density of states at the Fermi level, averaged over about 0.1 eV, is 0.54 per eV per atom."]}, "run_times": {"this_calculation": ["PBEsol single point, 4 runs (2 atoms): from 2 s (256 k-points, spin-polarised) to 3 s (1,372 k-points, spin-polarised, light settings) on 4 vCPUs (AMD EPYC), summing to 10 s.", "PBEsol relaxation, 2 runs (2 atoms, 5 steps): 4 s (2,916 k-points) and 6 s (5,488 k-points) on 4 vCPUs (AMD EPYC).", "PBEsol single point with band energies (2 atoms, 1,024 k-points, bands at 190 k-points): 3 s on 4 vCPUs (AMD EPYC).", "Together these used 92 vCPU-seconds."]}}